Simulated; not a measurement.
{"formula": "Mg5IrAu", "space_group": "P4/mmm", "property": "Mössbauer parameters", "of": {"nucleus": "193Ir"}, "method": {"name": "r²SCAN", "program": "dft", "known_error": "These runs use's own PAW data, which differ from the ground state's."}, "notes": ["Spin–orbit coupling is left out, which can move the gradients at and beside Ir and Au. In our tests it moved some heavy elements' by next to nothing, and Bi's in Bi₂Se₃ by over half."], "values": {"sites": {"Ir": {"isomer_shift_mm_per_s": 1.22, "quadrupole_splitting_mm_per_s": -0.34, "Vzz_1e21_V_per_m2": -2.22, "asymmetry": 0, "Vzz_axis": "along c"}}}, "structure": {"cell": {"a": 4.555, "c": 6.444}, "sites": [["Mg", "1a", 0, 0, 0], ["Mg", "4i", 0, 0.5, 0.2819], ["Ir", "1b", 0, 0, 0.5], ["Au", "1c", 0.5, 0.5, 0]], "relaxed_in": "r²SCAN", "starting_structure": "a calculated one from the Alexandria database"}, "ground_state": {"method": "r²SCAN", "program": "dft", "energy_above_hull_meV_per_atom": 51, "magnetic_order": "none"}, "notes_on_the_results": {"notes": ["The parameters are for atoms at rest. Velocities are for the γ ray of 73 keV. The splitting has the sign of eQVzz, for the ground level's tabulated quadrupole moment Q of +751 mb (Stone, IAEA, INDC(NDS)-0833, 2021).", "By Löwdin's projections in the DFT code, Ir's d orbitals hold 8.90 electrons, and dxy + dx²−y² − (dxz + dyz)/2 − dz² is +0.12, with z along the axis of Vzz. These counts move charge from anions to cations, so they compare only between sites with like neighbours, and to about 0.03 electron. A positive imbalance makes Vzz more positive, but uneven p orbitals, which aren't counted, often outweigh it.", "The isomer shift is against Ir metal, from the density at the nucleus by a straight line that is fitted to the measured shifts of 7 sites. So few sites make the known error itself unsure, and five of them are complex ions, which we calculated in salts of our own choice."]}, "run_times": {"this_property": ["r²SCAN single point with electric field gradients (7 atoms, 2,916 k-points): 70 s on 4 vCPUs (Intel Xeon).", "r²SCAN single point with electric field gradients on a coarser k-mesh as a check (7 atoms, 1,372 k-points): 39 s on 4 vCPUs (Intel Xeon).", "r²SCAN single point (7 atoms, 640 k-points): 13 s on 4 vCPUs (AMD EPYC).", "Together these used 8.1 vCPU-minutes."]}}